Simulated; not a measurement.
{"step": "Mo((CH3)3CN)2N* → Mo((CH3)3CN)2* + N*", "face": "β-Mo₂N(001)", "about": "Part of a network of reactions for the thermal atomic layer deposition of Mo2N on itself. The slab was cut from the crystal at rev-vdW-DF2's lattice (a = 4.244, c = 7.987 Å), and is 10.3 Å thick, with its lowest 67% of atoms held and Mo and N outermost. In rev-vdW-DF2 it had the lowest surface energy of 12 endings with the film's own formula, of 8 low-index faces that aren't polar, each in its smallest cell. In rev-vdW-DF2's tests of this slab with Cl, CO and an adatom, a finer k-mesh than the energies' moved an energy of adsorption by up to 0.03 eV (1.3%), a wider cell (where the site was the same) by 0.01 eV (0.4%), and more held layers by 0.01 eV (0.6%), where the percentages are of those energies' mean size. In rev-vdW-DF2 3.5% of the bulk crystal's phonon modes are imaginary, down to 125i cm⁻¹, so it may distort, though this slab didn't. By that functional's static energies this ending would take up more N wherever the film is stable, so a lone fragment here binds to a face that would probably be partly covered. Vibrations are taken on a rigid slab, so by the reduced mass the stretch of a bond to one of its N, other than H's, can be a quarter or more too low. The film is taken to be this form of the crystal, though it may grow in another, or be amorphous.", "method": "Plane-wave PAW DFT in our DFT code. rev-vdW-DF2 made the structures and vibrations, from starts that learned potentials proposed, and r²SCAN+rVV10, optB88-vdW and RPBE are single points on those structures. optB88-vdW is close kin to rev-vdW-DF2, so their agreement shows little, and RPBE has no dispersion, so it binds large fragments too weakly. A star marks what is adsorbed. Each fragment is alone in its cell on a clean face, where a film that grows is crowded and rough. Energies are electronic, with no zero-point energy unless they say so. The slab is Mo108N54, with its lowest 108 atoms held, in a cell of 1.62 nm² by 27.5 Å, with a dipole correction. Its k-mesh is 2×2 shifted for structures and 2×2 shifted for energies, which are extrapolated from a Gaussian smearing of 0.2 eV. Each energy had a search for lower electronic states. rev-vdW-DF2's also tested for a magnet, and the other methods have spin only where it found one. Wavenumbers are with the slab held still, so by the reduced mass the stretch of a bond to one of its atoms is too low, by up to about half where that atom is much the lighter. Reactants and products are each at their lowest found, and apart, from runs that aren't among those timed here. Atoms count as bonded within 1.22 times the sum of their covalent radii plus 0.1 Å, and hollows of different stacking aren't told apart.", "search": "The learned potential PET-MAD began 18 scans and 40 guesses with the bonds half made, and refined the lowest, which it also tried at 24 other places. Another learned potential climbed from 32 copies of the lowest tops. DFT tried 4 of the lowest paths, and a lower one may exist. Moves between sites and conformers are taken to be faster than the step. One calculator jumped between all these structures, which is the likely cause of any warning on its trajectory's energy.", "known_errors": ["Against 15 barriers of small molecules on Ru, Rh, Ir and NiAl, derived from measurements (three are those of functionals that match molecular beams, one of them RPBE), the mean absolute error was 0.41 eV (46% of the mean size) in rev-vdW-DF2, 0.50 (55%) in r²SCAN+rVV10, 0.35 (39%) in optB88-vdW and 0.16 (18%) in RPBE. On average rev-vdW-DF2 put the 7 from the gas 0.56 eV (77%) too low, the 5 splittings on the surface 0.29 eV (31%) too low and the 3 recombinations 0.28 eV (22%) too high. In rev-vdW-DF2, 29 differences between them of over 0.2 eV (0.87 on average) were 58% off, and 86% had the right sign. So rev-vdW-DF2 missed our pass mark (0.2 eV and 25%, with differences under 50% off and 85% right in sign). RPBE met it. Trends between faces are barely tested. No measured case had a halogen, a precursor or a large ligand, or was on Mo or a silicide.", "In all 26 whole reactions that were checked against tabulated enthalpies (of metal halides, carbonyls and RuO₄), all four methods put the way from the gaseous precursor to the film too far uphill, by a mean 1.6 to 1.9 eV a molecule (47% to 57% of the mean size). Their spread doesn't show this error, and how it's shared among the steps is unknown.", "A random 162 steps were searched again on PET-MAD alone, about three times as hard and from another seed. In rev-vdW-DF2 its top was over 0.1 eV lower (about 14% of a typical barrier) in 24, and that much higher in 11. Only 10 of the lower ones were converged saddles that lead to the products, and those were at most 0.5 eV lower.", "As a test of the program alone, VASP made r²SCAN+rVV10 single points on the same structures for 1099 steps of smaller fragments without spin. Its barriers differed from our DFT code's by a mean 0.004 eV (0.6% of their mean size), and by at most 0.03."], "outcome": "The top is a saddle that was converged on DFT's forces, with a negative curvature along its mode. DFT relaxations from its two sides gave the structures before and after it. Those could stop at 0.05 eV/Å, so either may be a shelf and no true minimum.", "top_above_the_reactants_eV": {"rev-vdW-DF2": 0.75, "r²SCAN+rVV10": 0.81, "optB88-vdW": 0.62, "RPBE": 0.49, "range": "0.32 eV, 48% of their mean size (0.19 eV without RPBE)"}, "reaction_energy_eV": {"rev-vdW-DF2": -0.68, "r²SCAN+rVV10": -0.54, "optB88-vdW": -0.64, "RPBE": -0.59, "range": "0.14 eV, 23% of their mean size (0.14 eV without RPBE)", "signs": "agree"}, "rates": {"about": "By transition-state theory, at kT/h over the highest in free energy of the top and the two sides, with no tunnelling, diffusion or count of equivalent paths. Where two fragments meet, a constant is per site, and is to be multiplied by both coverages. The adsorbate's atoms vibrate harmonically on a rigid slab, with imaginary modes and those under 50 cm⁻¹ raised to that, which understates the entropy of what is loosely bound.", "°C": [200, 300, 400], "forward": {"rev-vdW-DF2_zero_point_change_to_the_top_eV": -0.03, "rev-vdW-DF2_prefactor_over_the_top_at_300_°C_per_s": "2.9e+13", "log10_rate_constant_per_s": {"rev-vdW-DF2": [5.7, 7.1, 8.1], "r²SCAN+rVV10": [5.1, 6.6, 7.7], "optB88-vdW": [7.2, 8.3, 9.1], "RPBE": [8.5, 9.4, 10.0], "range": [3.4, 2.8, 2.3], "range_without_RPBE": [2.1, 1.7, 1.4]}}, "backward": {"rev-vdW-DF2_zero_point_change_to_the_top_eV": 0.01, "rev-vdW-DF2_prefactor_over_the_top_at_300_°C_per_s": "1.2e+13", "log10_rate_constant_per_s": {"rev-vdW-DF2": [-2.3, 0.4, 2.3], "r²SCAN+rVV10": [-1.4, 1.2, 2.9], "optB88-vdW": [-0.4, 1.9, 3.6], "RPBE": [1.4, 3.5, 4.9], "range": [3.7, 3.1, 2.6], "range_without_RPBE": [1.9, 1.5, 1.3]}}}, "in_rev-vdW-DF2": {"apart": {"Mo((CH3)3CN)2N*": "Mo to 4 Mo and 1 N; N to 1 Mo (×2); N to 2 Mo", "Mo((CH3)3CN)2*": "Mo to 4 Mo; N to 1 Mo (×2)", "N*": "N to 4 Mo"}, "along_the_path": {"before": {"eV_against_the_top_on_the_structures_mesh": -0.78, "parting_Mo1–N30_Å": 1.8, "bonded": "Mo to 4 Mo; N to 1 Mo (×3)"}, "top": {"eV_against_the_top_on_the_structures_mesh": 0.0, "parting_Mo1–N30_Å": 3.31, "bonded": "Mo to 4 Mo; N to 1 Mo (×3)"}, "after": {"eV_against_the_top_on_the_structures_mesh": -1.27, "parting_Mo1–N30_Å": 4.22, "bonded": "Mo to 4 Mo; N to 1 Mo (×2); N to 5 Mo"}}, "at_the_top": {"bonds_to_the_slab_Å": {"Mo1–Mo(s)": [2.55, 2.73, 2.73, 2.9], "N15–Mo(s)": [2.04], "N29–Mo(s)": [2.04], "N30–Mo(s)": [1.7]}, "own_bonds_Å": {"C2–C6": 1.54, "C6–C7": 1.54, "C6–C11": 1.54, "Mo1–N15": 1.93, "C6–N15": 1.46, "C16–C20": 1.54, "C20–C21": 1.54, "C20–C25": 1.54, "Mo1–N29": 1.93, "C20–N29": 1.46}, "bader_charge_e": -1.63, "bader_charges_e": {"Mo1": 0.92, "C2": 0.01, "C6": 0.39, "C7": 0.01, "C11": 0.01, "N15": -1.16, "C16": 0.01, "C20": 0.39, "C21": 0.01, "C25": 0.02, "N29": -1.16, "N30": -0.89}, "work_function_eV": {"clean": 4.16, "with_it": 3.73}, "d_band_centre_of_the_bonded_atoms_when_clean_eV": -0.31, "largest_move_of_a_slab_atom_Å": 0.48, "wavenumbers_cm-1": "86i 44 48 64 67 71 94 122 138 147 187 192 202 207 235 242 249 272 282 290 291 322 328 353 357 380 383 495 504 505 514 589 598 772 776 879 879 884 891 893 921 923 986 988 997 1009 1011 1027 1159 1170 1186 1188 1192 1193 1294 1296 1321 1323 1349 1353 1406 1407 1412 1413 1417 1423 1426 1429 1441 1444 1444 1454 2769 2776 2858 2864 2922 2927 2962 2962 2966 2967 2989 2992 3003 3006 3009 3010 3018 3019", "structure_Å": "Mo1 0.00 0.00 1.62; C2 0.67 3.79 3.14; H3 0.50 4.49 3.98; H4 0.77 4.38 2.21; H5 1.61 3.25 3.32; C6 -0.50 2.80 3.01; C7 -0.63 1.96 4.29; H8 -0.80 2.60 5.17; H9 0.29 1.38 4.46; H10 -1.48 1.27 4.20; C11 -1.81 3.56 2.78; H12 -1.69 4.26 1.92; H13 -2.07 4.19 3.65; H14 -2.64 2.87 2.58; N15 -0.22 1.90 1.89; C16 -1.76 -3.60 2.79; H17 -2.60 -2.92 2.62; H18 -1.98 -4.25 3.65; H19 -1.63 -4.28 1.91; C20 -0.46 -2.80 3.01; C21 -0.60 -1.97 4.30; H22 -1.46 -1.29 4.21; H23 -0.74 -2.61 5.18; H24 0.32 -1.38 4.46; C25 0.74 -3.76 3.14; H26 1.67 -3.20 3.29; H27 0.60 -4.47 3.97; H28 0.84 -4.36 2.21; N29 -0.21 -1.90 1.89; N30 -3.31 0.01 1.61; Mo(s) -2.48 0.00 0.12; Mo(s) 1.76 0.00 -0.22; Mo(s) -0.27 -2.07 -0.14; Mo(s) -0.27 2.07 -0.14"}}, "notes": ["Whatever has over nine atoms other than H is in a wider cell than the rest. Each energy is taken against its own cell's clean slab."], "doubts": ["Some of these results are doubtful; see the notes after them."], "notes_on_the_results": {"doubts": ["Mo((CH3)3CN)2N* had the program's warning on its electronic state: density in vacuum.", "Mo((CH3)3CN)2* had the program's warning on its electronic state: density in vacuum.", "The top had the program's warning on its electronic state: density in vacuum."]}, "run_times": ["a search for a fragment's poses with the learned potential PET-MAD (192 atoms): 1,451 s on 16 vCPUs (AMD EPYC).", "a search for a step's saddles with the learned potential PET-MAD (192 atoms): 1,635 s on 16 vCPUs (Intel Xeon).", "rev-vdW-DF2 search for a saddle and its ends in our DFT code, with the learned potential PET-MAD choosing the steps, 2 runs (192 atoms): 2,366 to 5,764 s each on 16 vCPUs (AMD EPYC, Intel Xeon).", "rev-vdW-DF2 relaxation of a slab in our DFT code (162 atoms): 446 s on 16 vCPUs (Intel Xeon).", "rev-vdW-DF2 single point on a slab in our DFT code, with a search for lower electronic states, 3 runs (162 to 192 atoms): 73 to 1,073 s each on 16 vCPUs (AMD EPYC, Intel Xeon).", "r²SCAN+rVV10 single point on a slab in our DFT code, with a search for lower electronic states, 2 runs (162 to 192 atoms): 229 to 257 s each on 16 vCPUs (AMD EPYC).", "optB88-vdW single point on a slab in our DFT code, with a search for lower electronic states, 2 runs (162 to 192 atoms): 88 to 117 s each on 16 vCPUs (Intel Xeon).", "RPBE single point on a slab in our DFT code, with a search for lower electronic states, 2 runs (162 to 192 atoms): 68 to 131 s each on 16 vCPUs (AMD EPYC, Intel Xeon).", "searches for saddles and their ends with a learned potential, and not DFT (192 atoms): 37 s on one shared H100.", "rev-vdW-DF2 force constants of an adsorbate by finite differences in our DFT code, 5 runs (192 atoms): 1,879 to 3,467 s each on 16 vCPUs (AMD EPYC, Intel Xeon)."]}